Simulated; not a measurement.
{"step": "CH2OH* → CHOH* + H*", "face": "Ru(10-11)", "about": "Part of a network of reactions for the thermal atomic layer deposition of Ru on itself. The slab was cut from the crystal at rev-vdW-DF2's lattice (a = 2.711, c = 4.276 Å), and is 6.5 Å thick, with its lowest 50% of atoms held. In rev-vdW-DF2 its surface energy is 10% above that of the lowest face that was tried, (0001). In rev-vdW-DF2's tests of this slab with Cl, CO and an adatom, a finer k-mesh than the energies' moved an energy of adsorption by up to 0.02 eV (1.0%), a wider cell (where the site was the same) by 0.008 eV (0.4%), and more held layers by 0.09 eV (4.8%), where the percentages are of those energies' mean size.", "method": "Plane-wave PAW DFT in our DFT code. rev-vdW-DF2 made the structures and vibrations, from starts that learned potentials proposed, and r²SCAN+rVV10, optB88-vdW and RPBE are single points on those structures. optB88-vdW is close kin to rev-vdW-DF2, so their agreement shows little, and RPBE has no dispersion, so it binds large fragments too weakly. A star marks what is adsorbed. Each fragment is alone in its cell on a clean face, where a film that grows is crowded and rough. Energies are electronic, with no zero-point energy unless they say so. The slab is Ru56, with its lowest 28 atoms held, in a cell of 0.93 nm² by 22.5 Å, with a dipole correction. Its k-mesh is 2×2 shifted for structures and 3×3 for energies, which are extrapolated from a Gaussian smearing of 0.2 eV. Each energy had a search for lower electronic states. rev-vdW-DF2's also tested for a magnet, and the other methods have spin only where it found one. Wavenumbers are with the slab held still, so by the reduced mass the stretch of a bond to one of its atoms is too low, by up to about half where that atom is much the lighter. Reactants and products are each at their lowest found, and apart, from runs that aren't among those timed here. Atoms count as bonded within 1.22 times the sum of their covalent radii plus 0.1 Å, and hollows of different stacking aren't told apart.", "search": "The learned potential PET-MAD began 18 scans and 40 guesses with the bonds half made, and refined the lowest, which it also tried at 24 other places. Another learned potential climbed from 32 copies of the lowest tops. DFT tried 4 of the lowest paths, and a lower one may exist. Moves between sites and conformers are taken to be faster than the step. One calculator jumped between all these structures, which is the likely cause of any warning on its trajectory's energy.", "known_errors": ["Against 15 barriers of small molecules on Ru, Rh, Ir and NiAl, derived from measurements (three are those of functionals that match molecular beams, one of them RPBE), the mean absolute error was 0.41 eV (46% of the mean size) in rev-vdW-DF2, 0.50 (55%) in r²SCAN+rVV10, 0.35 (39%) in optB88-vdW and 0.16 (18%) in RPBE. On average rev-vdW-DF2 put the 7 from the gas 0.56 eV (77%) too low, the 5 splittings on the surface 0.29 eV (31%) too low and the 3 recombinations 0.28 eV (22%) too high. In rev-vdW-DF2, 29 differences between them of over 0.2 eV (0.87 on average) were 58% off, and 86% had the right sign. So rev-vdW-DF2 missed our pass mark (0.2 eV and 25%, with differences under 50% off and 85% right in sign). RPBE met it. Trends between faces are barely tested. No measured case had a halogen, a precursor or a large ligand, or was on Mo or a silicide.", "A random 162 steps were searched again on PET-MAD alone, about three times as hard and from another seed. In rev-vdW-DF2 its top was over 0.1 eV lower (about 14% of a typical barrier) in 24, and that much higher in 11. Only 10 of the lower ones were converged saddles that lead to the products, and those were at most 0.5 eV lower.", "As a test of the program alone, VASP made r²SCAN+rVV10 single points on the same structures for 1099 steps of smaller fragments without spin. Its barriers differed from our DFT code's by a mean 0.004 eV (0.6% of their mean size), and by at most 0.03."], "outcome": "The top is a saddle that was converged on DFT's forces, with a negative curvature along its mode. DFT relaxations from its two sides gave the structures before and after it. Those could stop at 0.05 eV/Å, so either may be a shelf and no true minimum.", "top_above_the_reactants_eV": {"rev-vdW-DF2": 0.34, "r²SCAN+rVV10": 0.34, "optB88-vdW": 0.38, "RPBE": 0.35, "range": "0.04 eV, 11% of their mean size (0.04 eV without RPBE)"}, "reaction_energy_eV": {"rev-vdW-DF2": -0.34, "r²SCAN+rVV10": -0.38, "optB88-vdW": -0.29, "RPBE": -0.31, "range": "0.09 eV, 27% of their mean size (0.09 eV without RPBE)", "signs": "agree"}, "rates": {"about": "By transition-state theory, at kT/h over the highest in free energy of the top and the two sides, with no tunnelling, diffusion or count of equivalent paths. Where two fragments meet, a constant is per site, and is to be multiplied by both coverages. The adsorbate's atoms vibrate harmonically on a rigid slab, with imaginary modes and those under 50 cm⁻¹ raised to that, which understates the entropy of what is loosely bound.", "°C": [200, 300, 400], "forward": {"rev-vdW-DF2_zero_point_change_to_the_top_eV": -0.12, "rev-vdW-DF2_prefactor_over_the_top_at_300_°C_per_s": "7.6e+12", "log10_rate_constant_per_s": {"rev-vdW-DF2": [10.6, 11.0, 11.4], "r²SCAN+rVV10": [10.5, 11.0, 11.3], "optB88-vdW": [10.1, 10.7, 11.1], "RPBE": [10.4, 10.9, 11.2], "range": [0.5, 0.3, 0.3], "range_without_RPBE": [0.5, 0.3, 0.3]}}, "backward": {"rev-vdW-DF2_zero_point_change_to_the_top_eV": 0.0, "rev-vdW-DF2_prefactor_over_the_top_at_300_°C_per_s": "1.2e+13", "log10_rate_constant_per_s": {"rev-vdW-DF2": [5.9, 7.2, 8.1], "r²SCAN+rVV10": [5.4, 6.8, 7.8], "optB88-vdW": [5.9, 7.2, 8.1], "RPBE": [6.0, 7.3, 8.2], "range": [0.6, 0.5, 0.4], "range_without_RPBE": [0.5, 0.4, 0.3]}}}, "in_rev-vdW-DF2": {"apart": {"CH2OH*": "C to 2 Ru; H to 1 Ru; O to 1 Ru", "CHOH*": "C to 2 Ru; O to 1 Ru", "H*": "H to 3 Ru"}, "along_the_path": {"before": {"eV_against_the_top_on_the_structures_mesh": -0.23, "parting_C1–H3_Å": 1.15, "bonded": "C to 2 Ru; H to 1 Ru; O to 1 Ru"}, "top": {"eV_against_the_top_on_the_structures_mesh": 0.0, "parting_C1–H3_Å": 1.55, "bonded": "C to 2 Ru; H to 1 Ru; O to 1 Ru"}, "after": {"eV_against_the_top_on_the_structures_mesh": -0.57, "parting_C1–H3_Å": 2.52, "bonded": "C to 2 Ru; H to 2 Ru; O to 1 Ru"}}, "at_the_top": {"bonds_to_the_slab_Å": {"C1–Ru(s)": [2.09, 2.14], "H3–Ru(s)": [1.68], "O4–Ru(s)": [2.21]}, "own_bonds_Å": {"C1–H2": 1.1, "C1–O4": 1.47, "O4–H5": 0.98}, "bader_charge_e": -0.37, "bader_charges_e": {"C1": 0.09, "H2": 0.06, "H3": -0.06, "O4": -1.02, "H5": 0.56}, "work_function_eV": {"clean": 5.2, "with_it": 4.64}, "d_band_centre_of_the_bonded_atoms_when_clean_eV": -1.38, "largest_move_of_a_slab_atom_Å": 0.07, "wavenumbers_cm-1": "888i 151 182 325 331 507 541 550 789 926 1130 1215 1803 2960 3495", "structure_Å": "C1 0.00 0.00 1.58; H2 -0.28 0.63 2.43; H3 -1.49 -0.41 1.42; O4 0.68 -1.20 2.08; H5 0.03 -1.81 2.49; Ru(s) -1.09 -0.43 -0.21; Ru(s) 1.12 0.92 0.07; Ru(s) 1.16 -1.85 0.02"}}, "run_times": ["a search for a fragment's poses with the learned potential PET-MAD (61 atoms): 174 s on 16 vCPUs (AMD EPYC).", "a search for a step's saddles with the learned potential PET-MAD (61 atoms): 272 s on 16 vCPUs (AMD EPYC).", "rev-vdW-DF2 search for a saddle and its ends in our DFT code, with the learned potential PET-MAD choosing the steps, 2 runs (61 atoms): 317 to 521 s each on 16 vCPUs (Intel Xeon).", "rev-vdW-DF2 relaxation of a slab in our DFT code (56 atoms): 27 s on 16 vCPUs (AMD EPYC).", "rev-vdW-DF2 single point on a slab in our DFT code, with a search for lower electronic states, 3 runs (56 to 61 atoms): 19 to 218 s each on 16 vCPUs (AMD EPYC).", "r²SCAN+rVV10 single point on a slab in our DFT code, with a search for lower electronic states, 2 runs (56 to 61 atoms): 115 to 134 s each on 16 vCPUs (AMD EPYC).", "optB88-vdW single point on a slab in our DFT code, with a search for lower electronic states, 2 runs (56 to 61 atoms): 36 to 45 s each on 16 vCPUs (AMD EPYC).", "RPBE single point on a slab in our DFT code, with a search for lower electronic states, 2 runs (56 to 61 atoms): 65 to 135 s each on 16 vCPUs (Intel Xeon).", "searches for saddles and their ends with a learned potential, and not DFT (61 atoms): 5 s on one shared H100.", "rev-vdW-DF2 force constants of an adsorbate by finite differences in our DFT code (61 atoms): 316 s on 16 vCPUs (AMD EPYC)."]}